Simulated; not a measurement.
{"material": "amorphous InGaZnO₄", "defect": "Sr in place of In", "method": "These results are calculated by density functional theory, in the hybrid HSE06 unless a key names another functional. The film is modelled by 6 periodic cells, with no surface, which were chosen from 8 for a low energy and a wide gap. First the learned potential PET-MAD-S 1.6 quenched them from the melt at about 60 K/ps, with springs to keep hot anions from pairing. r²SCAN then aged each by keeping whichever of over 100 local disturbances lowered it, and r²SCAN+rVV10 relaxed it to zero stress. Plain r²SCAN then relaxed its atoms once more. Each site is a random In atom of a cell. The film only relaxes about the defect, and isn't melted or annealed with it, so an impurity that was there during growth may be bonded otherwise. Our plane-wave PAW DFT code relaxed each charge at fixed volume and spin, first in r²SCAN (500 eV) from distorted starts and from the neighbouring charges' structures, and then in HSE06 (450 eV) from the best of those, at the k-point (¼, ¼, ¼), with Γ too for the band edges. Spin–orbit coupling and zero-point motion are left out. Charged cells have Kumagai and Oba's correction, and vertical levels that of Gake et al., both in our own code, with the film's dielectric constants from perturbation theory in r²SCAN, at Γ in one to three of its cells.", "known_error": "In our tests, mostly on vacancies, H and main-group guests in oxides and nitrides, a site's thermodynamic level in HSE06 moved by 0.05 eV in VASP at the same structures (root mean square), by 0.2 in a cell four times as large, and by 0.2 with 60% more starts, which moved a mean of six sites by 0.1. Most hardly moved, and a few by 1 eV or more. Those starts moved HSE06's vertical levels by 0.4 eV, and formation energies in both HSE06 and r²SCAN by 0.2, apart from two sites in Si₃N₄. Where we compared them, HSE06's gaps of such cells lay from about 1.5 eV under measured ones (SiO₂ and AlN) to about 1 over (Nb₂O₅), so whether a level near an edge is in a real film's gap isn't settled.", "check_against_measurements": "In HSE06, eleven vertical levels in amorphous oxides were 0.9 eV from measured absorption, photoemission and detrapping energies (root mean square), which misses our bar of 0.6, though an absorption also has the attraction that these leave out. The error in a change was 1.2 eV, against 2.1 for predicting none. HSE06's thermodynamic levels in two silicate glasses failed against redox potentials in melts: under 80% of pairs were in order, and changes were worse than predicting none. A melt compensates each charge and these cells don't, and the errors follow the defect's charge, by about 1 eV for each unit.", "definitions": "A level is the Fermi level at which two relaxed charges are equal in energy, whatever barrier lies between them. A vertical level keeps the atoms of its first charge, and has no attraction between electron and hole. Each method's edges are its own highest filled and lowest empty levels of the same cell with nothing added. They can be tail states, and they and the film's own traps can lie on the miscoordinated atoms that a fast quench leaves. U is the level at which a charge gains an electron less that at which it loses one. It is given only at sites where every carrier is on or beside the defect, and the spin on the Sr changes in both steps with no bond between anions made or broken, so its mean needn't be the difference of the mean levels. A carrier counts as spread if under about half of it lies in a sphere of 15 atoms' volume. So small a cell can't hold a shallow, hydrogen-like state. A state with no unpaired electron is spin-restricted. Each method has its own state of each charge, which is the lowest that it found, except that one with a spread carrier has to be 0.7 eV lower to count, and one with a carrier trapped elsewhere 0.5 eV. Charges that weren't tried can be lower, as the film itself can trap further carriers. A bond is any contact within 0.45 Å of the covalent radii's sum that no third atom bridges at over 80°. Formation energies have the Fermi level at the method's own valence edge, and exchange atoms with fcc Sr and tetragonal In. They leave out what the glass itself gained, where undoing the defect shows a gain. If the Sr held all the change, its formal valence would be the charge plus 3. An atom's spin or share is that in its Voronoi cell.", "charges_tried": ["0", "−1"], "site": "5 of 6", "place_angstrom": [10.65, 8.45, 7.77], "bonds_of_the_In_that_was_there_in_r2scan": "O at 2.06, O at 2.14, O at 2.17, O at 2.18, O at 2.22, O at 2.25 Å", "the_host_cells_atoms_by_number_of_bonds_in_r2scan": {"Ga": {"4": 8, "5": 6, "6": 1}, "In": {"5": 9, "6": 6}, "O": {"3": 26, "4": 33, "5": 1}, "Zn": {"4": 9, "5": 6}}, "structure_before_relaxing_made_from_the_r2scan_host": {"lattice_angstrom": [[10.6, -0.059, 0.395], [-0.066, 11.175, 0.141], [0.393, 0.138, 10.858]], "positions_angstrom": {"Ga1": [1.38, 1.58, 4.5], "Ga2": [7.53, 7.0, 7.79], "Ga3": [9.62, 3.79, 11.62], "Ga4": [6.83, 8.03, 1.94], "Ga5": [9.24, 5.79, 5.77], "Ga6": [1.79, 3.6, 10.09], "Ga7": [7.7, 9.01, 9.91], "Ga8": [8.9, 9.95, 2.84], "Ga9": [10.63, 9.94, 10.48], "Ga10": [6.16, 10.02, 4.34], "Ga11": [10.18, 0.3, 7.82], "Ga12": [4.55, 5.73, 8.02], "Ga13": [0.6, 0.94, 1.08], "Ga14": [3.79, 7.86, 2.95], "Ga15": [2.96, 10.73, 3.1], "In16": [4.74, 8.88, 8.29], "In17": [4.04, 1.18, 6.01], "In18": [5.61, 6.95, 5.17], "In19": [6.97, 5.19, 2.85], "In20": [2.23, 6.42, 6.03], "In21": [8.05, 1.34, 9.71], "In22": [6.56, 4.03, 5.97], "In23": [4.73, 2.64, 8.94], "In24": [10.04, 5.07, 8.82], "In25": [2.7, 0.05, 8.93], "In26": [8.59, 1.82, 3.44], "In27": [0.81, 7.82, 3.64], "In28": [9.82, 7.12, 0.9], "In29": [0.23, 4.5, 3.02], "O30": [0.6, 2.84, 11.37], "O31": [8.21, 6.08, 9.19], "O32": [2.21, 4.14, 2.46], "O33": [0.51, 6.43, 2.05], "O34": [2.48, 11.25, 4.87], "O35": [0.88, 3.6, 8.49], "O36": [1.32, 8.24, 10.39], "O37": [10.33, 5.34, 10.89], "O38": [8.12, 6.76, 2.06], "O39": [5.58, 7.15, 3.04], "O40": [2.74, 2.77, 5.14], "O41": [0.54, 1.57, 6.31], "O42": [2.83, 6.67, 3.99], "O43": [5.39, 4.55, 9.18], "O44": [3.86, 10.44, 7.25], "O45": [8.47, 1.33, 7.61], "O46": [1.84, 1.09, 2.49], "O47": [6.68, 8.7, 5.5], "O48": [3.15, 2.37, 10.46], "O49": [8.86, 3.96, 2.55], "O50": [7.97, 11.05, 4.67], "O51": [1.2, -0.35, -0.07], "O52": [6.78, 8.56, 8.34], "O53": [3.13, 1.77, 7.86], "O54": [9.65, 8.81, 4.06], "O55": [5.58, 0.54, 4.77], "O56": [8.51, 3.34, 10.25], "O57": [6.19, 5.92, 7.02], "O58": [2.16, 9.14, 2.52], "O59": [5.65, 2.38, 6.96], "O60": [4.06, 10.01, 10.06], "O61": [4.07, 7.58, 6.56], "O62": [4.29, 9.35, 4.07], "O63": [10.51, 2.56, 4.36], "O64": [3.48, 7.29, 1.2], "O65": [7.12, 10.67, 10.28], "O66": [7.86, 2.65, 5.19], "O67": [10.95, 5.73, 5.14], "O68": [5.98, 4.92, 0.96], "O69": [9.68, 0.44, 2.34], "O70": [9.35, 9.18, 1.2], "O71": [4.34, 11.2, 1.99], "O72": [1.4, 8.38, 5.66], "O73": [4.21, 7.08, 9.25], "O74": [0.95, 6.62, 7.83], "O75": [9.0, 7.33, 6.73], "O76": [7.11, 1.85, 1.99], "O77": [5.32, 4.84, 4.45], "O78": [6.61, 8.07, 11.09], "O79": [1.01, 10.21, 8.31], "O80": [9.51, 10.02, 7.08], "O81": [9.87, 11.61, 9.85], "O82": [7.02, 9.69, 2.68], "O83": [9.47, 8.56, 9.65], "O84": [2.6, 5.19, 10.42], "O85": [4.55, 2.83, 2.53], "O86": [6.02, 1.85, 10.33], "O87": [9.13, 4.42, 7.02], "O88": [7.72, 5.6, 4.8], "O89": [3.25, 4.88, 7.04], "Zn90": [2.38, 8.95, 0.52], "Zn91": [7.26, 0.97, 6.08], "Zn92": [7.14, 4.77, 10.0], "Zn93": [3.66, 4.05, 3.83], "Zn94": [3.07, 9.4, 5.75], "Zn95": [8.57, 9.28, 5.63], "Zn96": [1.99, 3.18, 6.99], "Zn97": [5.28, 6.62, 10.97], "Zn98": [5.12, -0.26, 0.12], "Zn99": [5.55, 1.21, 2.92], "Zn100": [2.28, 5.76, 1.36], "Zn101": [5.82, 2.95, 1.01], "Zn102": [2.97, 2.49, 1.53], "Zn103": [9.54, 2.65, 6.36], "Zn104": [2.14, 6.77, 9.43], "Sr105": [10.65, 8.45, 7.77]}}, "gap_in_hse06_ev": 2.5, "gap_in_r2scan_ev": 1.34, "levels": [{"charges": "0/−1", "above_valence_edge_in_hse06_ev": 1.0, "below_conduction_edge_in_hse06_ev": 1.5, "above_valence_edge_in_r2scan_ev": 0.42, "notes_on_hse06": ["Here a carrier lies mainly on the film's atoms beyond the defect's first neighbours at charge 0, in a trap that the film has anyway or that the defect made."]}], "states_in_hse06": [{"charge": "0", "unpaired_electrons": 1, "carriers": "some trapped elsewhere in the film", "lowest_of_the_charges_tried_at_fermi_levels": "below 1.00 eV", "formation_energy_in_r2scan_ev": -0.78, "bonds_of_the_added_Sr": "O at 2.37, O at 2.38, O at 2.40, O at 2.46, O at 2.47, O at 2.49, O at 2.94 Å", "atoms_with_most_spin": [{"atom": "O50", "spin": 0.47, "from_the_added_atom_angstrom": 4.7, "bonds": "Zn at 1.90, Zn at 1.97, Ga at 2.07 Å"}, {"atom": "O80", "spin": 0.4, "from_the_added_atom_angstrom": 2.4, "bonds": "Ga at 1.88, Zn at 1.93, Sr at 2.40 Å"}], "other_minima": [{"uncorrected_energy_over_this_in_hse06_ev": 0.56, "unpaired_electrons": 1}, {"uncorrected_energy_over_this_in_hse06_ev": 0.81, "unpaired_electrons": 1}], "unpaired_electrons_tried_in_either_method": [1], "starts": {"HSE06": 3, "r²SCAN": 9}, "largest_force_ev_per_angstrom": 0.043, "relaxed_positions_of_atoms_that_moved_over_0.15_angstrom": {"Ga4": [6.82, 8.17, 2.03], "Ga8": [8.94, 9.93, 2.98], "Ga9": [10.52, 10.1, 10.64], "Ga10": [6.05, 9.92, 4.55], "Ga11": [10.18, 0.46, 7.99], "Ga13": [0.49, 0.93, 1.27], "In18": [5.34, 6.8, 5.16], "In19": [7.02, 5.35, 2.84], "In21": [7.98, 1.43, 9.88], "In25": [2.62, 0.32, 9.22], "In26": [8.58, 2.08, 3.4], "In27": [0.69, 7.91, 3.64], "O35": [0.86, 3.42, 8.53], "O36": [1.33, 8.17, 10.26], "O38": [8.14, 6.92, 2.04], "O42": [3.3, 6.43, 4.19], "O44": [4.03, 10.35, 7.08], "O45": [8.61, 1.59, 7.85], "O47": [6.55, 8.45, 5.52], "O48": [3.1, 2.22, 10.42], "O50": [7.7, 10.87, 5.36], "O51": [1.13, -0.33, 0.12], "O52": [6.69, 8.45, 8.4], "O54": [9.59, 8.91, 4.33], "O55": [5.5, 0.49, 4.55], "O60": [3.91, 10.03, 10.02], "O61": [4.02, 7.39, 6.78], "O65": [6.95, 10.76, 10.05], "O66": [7.93, 2.51, 5.26], "O69": [9.63, 0.47, 2.69], "O70": [9.64, 9.23, 1.47], "O72": [1.52, 8.27, 5.52], "O74": [1.05, 6.31, 7.82], "O77": [5.48, 4.73, 4.37], "O78": [6.52, 8.29, 11.21], "O79": [0.94, 10.58, 8.47], "O80": [9.25, 10.18, 7.32], "O81": [9.75, 11.71, 10.12], "O82": [7.07, 9.77, 2.89], "O83": [9.35, 8.7, 9.96], "O84": [2.62, 5.04, 10.43], "O88": [7.91, 5.42, 4.74], "Zn91": [7.32, 1.04, 6.49], "Zn95": [8.43, 9.13, 5.92], "Zn99": [5.57, 1.12, 2.75], "Zn104": [2.16, 6.61, 9.42], "Sr105": [10.79, 8.46, 7.97]}}, {"charge": "−1", "unpaired_electrons": 0, "lowest_of_the_charges_tried_at_fermi_levels": "above 1.00 eV", "formation_energy_in_r2scan_ev": -0.36, "correction_included_in_hse06_ev": 0.08, "bonds_of_the_added_Sr": "O at 2.34, O at 2.40, O at 2.45, O at 2.46, O at 2.47, O at 2.47 Å", "unpaired_electrons_tried_in_either_method": [0], "starts": {"HSE06": 1, "r²SCAN": 8}, "largest_force_ev_per_angstrom": 0.021, "relaxed_positions_of_atoms_that_moved_over_0.15_angstrom": {"Ga8": [8.85, 9.98, 3.0], "Ga9": [10.53, 10.07, 10.64], "Ga11": [10.22, 0.45, 8.01], "In18": [5.42, 6.84, 5.13], "In22": [6.69, 3.91, 5.92], "In25": [2.68, 0.23, 9.12], "O42": [3.31, 6.4, 4.17], "O45": [8.64, 1.6, 7.82], "O47": [6.57, 8.57, 5.44], "O50": [7.92, 10.9, 4.63], "O54": [9.59, 8.81, 4.21], "O55": [5.46, 0.46, 4.61], "O61": [4.07, 7.45, 6.71], "O65": [6.97, 10.72, 10.1], "O66": [7.96, 2.41, 5.32], "O70": [9.6, 9.21, 1.46], "O72": [1.55, 8.3, 5.47], "O74": [1.04, 6.4, 7.8], "O77": [5.51, 4.72, 4.38], "O79": [0.95, 10.54, 8.43], "O80": [9.17, 10.33, 7.16], "O81": [9.76, 11.69, 10.1], "O83": [9.37, 8.68, 9.91], "O88": [7.94, 5.34, 4.74], "Zn91": [7.97, 0.6, 6.26], "Zn95": [8.47, 9.12, 5.76], "Zn103": [9.68, 2.73, 6.36]}}]}